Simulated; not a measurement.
{"formula": "YMn12C6", "space_group": "R-3m", "property": "electric field gradients and quadrupole couplings", "method": {"name": "r²SCAN", "program": "dft", "known_error": "In our tests on 74 crystals, none a known magnet or with a U, 83 quadrupole couplings lay typically 10% from the measured ones, but small ones can be far off, and in four salts with nearly degenerate d orbitals Fe's Mössbauer splittings were mostly 1.6 to 3 times too large."}, "notes": ["The gradients are for atoms at rest. Vzz is the tensor's principal value of largest size. A coupling is the size of eQVzz/h, for the isotope's tabulated quadrupole moment Q (Stone, IAEA, INDC(NDS)-0833, 2021). A site's number counts its element's sites in the structure's order.", "The gradients are those of the magnetic state, whose order, uneven filling of the orbitals or slight distortion can give a site a gradient or an asymmetry that the structure's symmetry forbids. Where it makes a site's atoms differ, the largest is given. An NQR line leaves out the hyperfine field of that order, which would split it.", "The remaining notes are on the crystal's structure and ground state.", "r²SCAN can give a metal moments that are too large, or that the real one lacks, and can choose the wrong order."], "caution": "Some of these results are doubtful; see the notes after them.", "values": {"sites": {"Y": {"Vzz_1e21_V_per_m2": -8.17, "asymmetry": 0.0}, "Mn1": {"Vzz_1e21_V_per_m2": 2.64, "asymmetry": 0.17, "Vzz_axis": "at 47° to its shortest bond (to C)", "isotope": "55Mn", "quadrupole_coupling_size_MHz": 21.0, "highest_NQR_line_MHz": 6.28}, "Mn2": {"Vzz_1e21_V_per_m2": 2.33, "asymmetry": 0.62, "Vzz_axis": "towards a neighbouring C", "isotope": "55Mn", "quadrupole_coupling_size_MHz": 18.6, "highest_NQR_line_MHz": 5.23}, "C": {"Vzz_1e21_V_per_m2": 1.31, "asymmetry": 0.69}}}, "structure": {"cell": {"a": 9.394, "c": 7.606}, "sites": [["Y", "3a", 0, 0, 0], ["Mn", "18g", 0.3667, 0, 0.5], ["Mn", "18h", 0.0901, 0.9099, 0.3646], ["C", "18h", 0.1512, 0.8488, 0.6252]], "relaxed_in": "r²SCAN", "starting_structure": "a calculated one from the Alexandria database"}, "ground_state": {"method": "r²SCAN", "program": "dft", "energy_above_hull_meV_per_atom": 158, "magnetic_order": "antiferromagnetic", "kind_of_order_is_decided_in_this_method": false}, "notes_on_the_results": {"notes": ["By Löwdin's projections, Mn1's d orbitals hold 5.85 electrons, and dxy + dx²−y² − (dxz + dyz)/2 − dz² is −0.13, with z along the axis of Vzz; Mn2's d orbitals hold 5.78 electrons, and dxy + dx²−y² − (dxz + dyz)/2 − dz² is +0.01, with z along the axis of Vzz. These counts move charge from anions to cations, so they compare only between sites with like neighbours, and to about 0.03 electron. A positive imbalance makes Vzz more positive, but uneven p orbitals, which aren't counted, often outweigh it.", "At Y and C, a coarser mesh of k-points may change the gradient by up to a quarter, or by 0.04 × 10²¹ V/m² where it is small.", "The remaining notes are on the crystal's structure and ground state.", "The magnetic order is undecided, since the lowest states are too close to rank with confidence.", "Against the structure on which the magnetic orders were first compared, the lowest one's relaxation strains the crystal by up to 3.4% and shifts atoms by up to 0.06 Å."]}, "run_times": {"this_property": ["r²SCAN single point with electric field gradients, 2 runs (38 atoms, spin-polarised): 49 s (175 k-points) and 70 s (7×7×7 k-mesh) on 16 vCPUs (Intel Xeon).", "r²SCAN single point (38 atoms, 256 k-points, spin-polarised): 72 s on 16 vCPUs (Intel Xeon).", "Together these used 51 vCPU-minutes."]}}